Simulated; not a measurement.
{"formula": "Zr7Ru3", "space_group": "P6_3mc", "property": "relaxed structure and formation energy", "method": {"name": "r²SCAN", "program": "dft", "known_error": "On alloys and other crystals with few anions or none in our tests, it missed measured formation enthalpies by 0.05 eV per atom and volumes by 1.5% on average. Its competing phases and elements may have used any of our builds. Put on one zero, their energies agreed within 0.13 meV per atom in nine of ten, but about one magnetic run in fifty ended in another state."}, "notes": ["A learned potential took the relaxation's first steps, and DFT finished it. No distortion of lower symmetry was looked for, except any that an order of spins or orbitals brings, so the crystal may be unstable against one.", "The hull is built from a list of measured and predicted phases of these elements, in the same method. Most of those were relaxed by a learned potential and then loosely by DFT, which in a few left the potential's cell as it was.", "In our tests the cohesive energies of 22 transition metals missed by 0.4 eV per atom on average, and a compound carries its elements' errors in proportion.", "The states at the Fermi level are averaged over about 0.1 eV.", "A label such as Zr1 counts that element's sites, in the structure's order.", "The formation energy is relative to ω-Zr (lower in r²SCAN than its usual form) and hcp Ru.", "Our list of phases has no other structure of this formula, so none was compared."], "values": {"formation_energy_eV_per_atom": -0.339, "energy_above_hull_meV_per_atom": 93, "cohesive_energy_eV_per_atom": 6.21, "band_gap_eV": 0.0, "states_at_fermi_level_per_eV_per_atom": 0.97, "unenhanced_sommerfeld_coefficient_mJ_per_K2_per_mol_of_atoms": 2.28, "density_g_per_cm3": 7.58, "volume_Å3_per_atom": 20.64, "magnetic_order": "none", "dimensions_of_bonding": 3, "is_polar": true, "nearest_neighbours_Å": {"Zr–Ru": 2.62}, "neighbours": {"Zr1": "3 Ru at 2.71 Å and 12 Zr at 3.21 to 3.57 Å", "Zr2": "4 Ru (2 at 2.64, 1 at 2.81 and 1 at 3.24 Å) and 11 Zr (2 at 3.28, 3 at 3.45 and 6 at 3.51 Å)", "Zr3": "4 Ru (2 at 2.62 and 2 at 3.19 Å, the nearest two 98° apart) and 11 Zr at 3.10 to 3.57 Å", "Ru": "9 Zr (6 at 2.62 to 2.81 and 3 at 3.19 to 3.24 Å)"}, "shortest_distances_of_other_pairs_Å": {"Ru–Ru": 3.95}, "lowest_mixture_of_other_formulas": [{"formula": "ZrRu", "space_group": "Pm-3m", "share_of_atoms": 0.6, "formation_energy_eV_per_atom": -0.72, "structure_is_from": "the Materials Project"}, {"formula": "Zr", "share_of_atoms": 0.4}], "energy_above_that_mixture_meV_per_atom": 93}, "structure": {"cell": {"a": 9.11, "c": 5.742}, "sites": [["Zr", "2b", "1/3", "2/3", 0], ["Zr", "6c", 0.1283, 0.8717, 0.2062], ["Zr", "6c", 0.4634, 0.5366, 0.4921], ["Ru", "6c", 0.1887, 0.8113, 0.7456]], "relaxed_in": "r²SCAN", "before_relaxation": {"source": "a calculated one from the Alexandria database", "space_group": "P6_3mc", "cell": {"a": 9.148, "c": 5.745}, "sites": [["Zr", "2b", "1/3", "2/3", 0], ["Zr", "6c", 0.127, 0.873, 0.2013], ["Zr", "6c", 0.4637, 0.5363, 0.481], ["Ru", "6c", 0.1897, 0.8103, 0.7417]]}}, "notes_on_the_results": {"notes": ["No lower state came from starting with parallel or opposed spins."]}, "run_times": {"relaxation_and_ground_state": ["The learned potential PET-MAD, first guess at the structure, which DFT may not use (20 atoms): 13 s on 4 vCPUs (Intel Xeon).", "r²SCAN single point, 13 runs (20 atoms): from 27 s (96 k-points, light settings) to 1.8 min (96 k-points, spin-polarised, light settings) on 4 vCPUs (Intel Xeon), summing to 16 min.", "r²SCAN single point, 9 runs (20 atoms): from 22 s to 56 s (both of those: 96 k-points, spin-polarised, light settings) on 16 vCPUs (Intel Xeon), summing to 5.6 min.", "r²SCAN relaxation (20 atoms, 112 k-points, 7 steps): 42 s on 16 vCPUs (Intel Xeon).", "r²SCAN single point with band energies (20 atoms, 175 k-points, bands at 78 k-points): 39 s on 16 vCPUs (Intel Xeon).", "Together these used 2.9 vCPU-hours."]}}